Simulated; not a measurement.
{"formula": "Pd8AgGa2", "space_group": "C2/m", "property": "Bader charges", "method": {"name": "r²SCAN, with Bader's analysis of the density", "program": "our DFT code", "known_error": "In our tests on over 100 crystals, our DFT code's and VASP's mean charges of an element differed by 0.01 e in the median, and by about 0.3 e at most, in perchlorates, where our DFT code's match a calculation with all the electrons."}, "notes": ["Sites are numbered by element in the order of the structure's list, and are given only where an element's atoms differ by 0.05 e or more.", "A Bader charge is not an oxidation state: in a salt it's usually smaller, and in an alloy it also counts how the atoms share the space.", "Our own script averages the atoms' charges, and gives any maximum of the density on a bond between two like atoms of a non-metal or metalloid to those atoms.", "Electrons between the atoms, as in an electride, count as an atom's unless the density has a maximum there."], "structure": {"cell": {"a": 17.477, "b": 2.869, "c": 6.873, "beta": 104.61}, "sites": [["Pd", "4i", 0.0947, 0, 0.7246], ["Pd", "4i", 0.1801, 0, 0.4394], ["Pd", "4i", 0.3425, 0, 0.922], ["Pd", "4i", 0.4552, 0, 0.6394], ["Ag", "2a", 0, 0, 0], ["Ga", "4i", 0.2816, 0, 0.2302]], "relaxed_in": "r²SCAN", "starting_structure": "a calculated one from the Alexandria database"}, "values": {"mean_charges_e": {"Pd": -0.19, "Ag": 0.13, "Ga": 0.7}, "charges_of_unlike_sites_e": {"Pd1": -0.2, "Pd2": -0.21, "Pd3": -0.26, "Pd4": -0.09}, "mean_basin_volumes_Å3": {"Pd": 15.9, "Ag": 16.4, "Ga": 11.4}}, "ground_state": {"method": "r²SCAN", "program": "our DFT code", "energy_above_hull_meV_per_atom": 60, "magnetic_order": "none"}, "run_times": {"this_property": ["Our DFT code, r²SCAN single point with Bader charges (11 atoms, 560 k-points): 25 s on 16 vCPUs (Intel Xeon)."]}}